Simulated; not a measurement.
{"material": "amorphous Sn₅₈In₃₁Ge₁₁ oxide", "family": "amorphous oxide semiconductors", "design": {"base": "Sn", "second": "In", "second_percent": 31, "third": "Ge", "third_percent": 11, "fourth": null, "fourth_percent": 0}, "nominal_atomic_percent": {"Ge": 3.87, "In": 10.9, "O": 64.85, "Sn": 20.39}, "method": "One cell of this glass, which learned potentials quenched from the melt and DFT then relaxed. One cell's values scatter about the glass's. Springs kept the hot anions from pairing. So fast a quench leaves more disorder than a real glass has, and the composition may really crystallise or unmix. VASP then calculated the cells in r²SCAN+rVV10 at one k-point, without spin. A cell counts as relaxed if no force is over 0.15 eV/Å. A learned potential proposes how the ions follow a strain or a field, and directions in which it slides are pinned. That can leave one cell's modulus a fifth too high. The moduli are Voigt's averages, an upper bound. Neighbours are counted within 1.32 times the cation's usual distance to its three nearest anions, and their means are over the cations. The mean bond length averages each kind of bond's median. The formation energy is from the elements' crystals and molecules, whose runs had their own cutoff and k-meshes, with no correction. The electrons' responses are plain r²SCAN's. The spectrum is of independent electrons on a finer mesh, with the empty bands raised by HSE06's shift. Tauc's line is fitted where α is 30,000 to 200,000 per cm, and no gap is given where it ends well below the cells' lowest transitions. The index is at 633 nm, from ε∞ in a finite field, with that spectrum's dispersion.", "check_against_measurements": {"summary": "Against measurements on dense films and bulk glasses of oxides and oxynitrides, this method's mean error, and its root-mean-square error in a change, were: density 1% low and 5% (45 cases); Young's modulus 18% low and 21% (29 cases); index 1% high and 3% (34 cases); dielectric constant κ 3% low and 37% (76 cases); Tauc gap 13% low and 23% (31 cases, and 1 with no value). Over amorphous materials of all sorts, they were 1% high and 2% for 50 bond lengths, and 1% high and 13% for 53 coordination numbers. No formation energy or thermal conductivity was compared.", "properties": {"density": {"bar": "met", "least_change_taken_as_resolved": "12%"}, "Young's modulus": {"bar": "missed, with an error in a change of 21% (23% among films), against a bar of 11% and 64% for predicting no change", "least_change_taken_as_resolved": "26%"}, "refractive index": {"bar": "missed, with an error in a change of 4.1% among films, against a bar of 3.5% and 19% for predicting no change", "least_change_taken_as_resolved": "7%"}, "dielectric constant κ": {"bar": "missed, with an error in a change of 37% (45% among films), against a bar of 15% and 90% for predicting no change", "least_change_taken_as_resolved": "57%"}, "mean bond length": {"bar": "missed, with an error in a change of 2.7% among films, against a bar of 2% and 22% for predicting no change", "least_change_taken_as_resolved": "4%"}, "mean coordination number": {"bar": "missed, with an error in a change of 13% (15% among films), against a bar of 10% and 69% for predicting no change", "least_change_taken_as_resolved": "17%"}}}, "atoms_in_the_cell": {"Ge": 4, "In": 10, "O": 63, "Sn": 20}, "density_g_per_cm3": 6.421, "youngs_modulus_gpa": 96.878, "mean_coordination": 5.588, "mean_bond_length_angstrom": 2.075, "formation_energy_ev_per_atom": -1.741, "bulk_modulus_gpa": 105.226, "shear_modulus_gpa": 35.972, "failures": [], "structure_from_the_learned_potential": {"cubic_cell_side_angstrom": 10.775, "positions_angstrom": {"Ge": [[5.782, 1.784, 2.629], [3.729, 7.781, 7.024], [9.088, 7.459, 2.072], [4.997, 5.219, 0.622]], "In": [[1.824, 5.016, 6.275], [2.796, 2.267, 0.59], [8.884, 10.703, 9.964], [4.744, 10.512, 5.042], [4.61, 3.996, 8.285], [7.617, 3.292, 9.989], [3.695, 10.182, 1.5], [8.561, 9.896, 3.933], [10.392, 4.787, 3.873], [5.597, 7.926, 2.519]], "O": [[8.899, 3.363, 7.098], [7.703, 8.465, 2.488], [2.794, 4.232, 4.232], [6.574, 6.763, 9.879], [9.693, 0.33, 2.368], [0.341, 1.605, 7.142], [10.659, 6.113, 6.012], [3.72, 4.138, 1.413], [1.516, 5.533, 0.283], [1.078, 6.369, 3.52], [2.322, 0.202, 7.899], [10.273, 8.598, 2.649], [2.827, 6.689, 5.791], [1.982, 0.843, 1.827], [10.226, 7.072, 8.491], [9.266, 2.897, 3.787], [8.109, 8.855, 10.338], [3.627, 6.858, 2.916], [0.953, 8.875, 5.329], [9.128, 4.804, 9.518], [0.897, 2.799, 10.333], [3.247, 5.503, 8.311], [8.057, 1.523, 0.217], [2.756, 3.201, 6.939], [6.109, 5.917, 1.806], [2.121, 9.22, 2.673], [4.087, 6.556, 0.067], [7.207, 0.776, 2.837], [1.724, 8.263, 10.661], [5.203, 8.949, 0.69], [6.472, 3.022, 8.242], [7.68, 1.489, 5.74], [0.098, 10.413, 10.578], [6.114, 0.006, 9.288], [0.099, 9.681, 7.712], [4.686, 1.41, 1.341], [5.673, 4.084, 10.307], [8.908, 3.763, 1.063], [5.051, 3.748, 6.094], [7.705, 4.625, 5.16], [6.334, 6.897, 4.331], [7.224, 8.818, 7.843], [7.996, 6.237, 7.457], [6.638, 3.343, 2.515], [8.857, 5.975, 3.076], [9.509, 6.622, 0.573], [3.452, 2.355, 9.265], [8.851, 8.285, 5.495], [10.164, 0.282, 5.095], [4.808, 9.712, 3.192], [5.148, 0.743, 6.911], [8.625, 0.756, 8.154], [3.028, 10.714, 10.3], [2.146, 7.879, 8.038], [3.542, 8.98, 5.682], [2.674, 0.845, 5.124], [0.347, 3.652, 5.415], [6.747, 9.724, 5.408], [5.27, 6.942, 6.973], [0.709, 4.071, 2.155], [4.383, 8.982, 8.424], [4.996, 1.728, 4.193], [0.734, 4.495, 8.127]], "Sn": [[10.598, 4.512, 0.326], [2.353, 7.881, 4.175], [4.219, 0.346, 8.701], [6.038, 8.7, 9.675], [6.991, 5.183, 3.452], [10.45, 8.016, 6.66], [8.667, 2.034, 2.106], [1.49, 9.619, 9.265], [7.088, 0.008, 7.224], [1.482, 2.628, 8.402], [1.154, 10.75, 6.161], [2.39, 5.261, 2.462], [6.998, 7.583, 6.18], [6.955, 3.247, 6.335], [9.736, 2.156, 5.668], [9.691, 5.123, 7.516], [0.57, 10.153, 1.799], [8.501, 6.99, 9.553], [3.531, 2.686, 5.16], [2.446, 6.658, 9.729]]}}, "structure_relaxed_by_dft": {"cubic_cell_side_angstrom": 10.763, "positions_angstrom": {"Ge": [[5.776, 1.779, 2.625], [3.724, 7.762, 7.015], [9.086, 7.457, 2.064], [5.022, 5.251, 0.588]], "In": [[1.836, 5.011, 6.292], [2.786, 2.313, 0.615], [8.851, 10.677, 9.974], [4.738, 10.506, 5.041], [4.606, 3.991, 8.271], [7.605, 3.264, 9.96], [3.691, 10.183, 1.495], [8.549, 9.893, 3.939], [10.4, 4.78, 3.872], [5.597, 7.933, 2.532]], "O": [[8.886, 3.362, 7.078], [7.7, 8.47, 2.489], [2.792, 4.224, 4.206], [6.552, 6.728, 9.882], [9.694, 0.349, 2.37], [0.329, 1.595, 7.141], [10.656, 6.097, 6.006], [3.736, 4.166, 1.396], [1.514, 5.521, 0.273], [1.08, 6.375, 3.502], [2.319, 0.203, 7.887], [10.275, 8.597, 2.636], [2.829, 6.678, 5.775], [1.97, 0.867, 1.825], [10.217, 7.058, 8.493], [9.258, 2.904, 3.789], [8.096, 8.817, 10.338], [3.638, 6.864, 2.91], [0.952, 8.86, 5.326], [9.107, 4.783, 9.501], [0.884, 2.792, 10.326], [3.238, 5.501, 8.282], [8.024, 1.512, 0.227], [2.763, 3.176, 6.936], [6.123, 5.929, 1.797], [2.124, 9.225, 2.676], [4.077, 6.573, 0.036], [7.205, 0.772, 2.845], [1.698, 8.252, 10.649], [5.201, 8.943, 0.696], [6.459, 2.983, 8.219], [7.674, 1.477, 5.733], [0.088, 10.407, 10.566], [6.105, 0.003, 9.288], [0.087, 9.67, 7.71], [4.672, 1.421, 1.336], [5.674, 4.077, 10.277], [8.899, 3.758, 1.066], [5.042, 3.753, 6.07], [7.695, 4.628, 5.157], [6.331, 6.888, 4.331], [7.21, 8.804, 7.845], [7.985, 6.225, 7.451], [6.64, 3.341, 2.514], [8.855, 5.971, 3.075], [9.499, 6.6, 0.567], [3.449, 2.356, 9.276], [8.846, 8.28, 5.499], [10.155, 0.278, 5.082], [4.813, 9.729, 3.183], [5.132, 0.744, 6.911], [8.617, 0.746, 8.156], [3.017, 10.682, 10.286], [2.124, 7.872, 8.016], [3.539, 8.975, 5.68], [2.66, 0.849, 5.114], [0.371, 3.637, 5.414], [6.734, 9.707, 5.41], [5.27, 6.922, 6.97], [0.723, 4.061, 2.147], [4.366, 8.961, 8.423], [4.997, 1.736, 4.197], [0.738, 4.478, 8.134]], "Sn": [[10.582, 4.502, 0.325], [2.357, 7.878, 4.167], [4.212, 0.349, 8.703], [6.02, 8.673, 9.672], [6.995, 5.184, 3.444], [10.445, 8.0, 6.658], [8.653, 2.038, 2.109], [1.478, 9.614, 9.258], [7.075, 0.011, 7.224], [1.483, 2.603, 8.398], [1.152, 10.733, 6.154], [2.398, 5.27, 2.449], [6.993, 7.573, 6.174], [6.941, 3.236, 6.315], [9.733, 2.156, 5.658], [9.687, 5.11, 7.509], [0.573, 10.155, 1.795], [8.48, 6.959, 9.54], [3.518, 2.683, 5.147], [2.425, 6.656, 9.705]]}}, "run_times": ["melt and quench on the learned potential PET-MAD-S 1.6 (with VASP's single points, to correct its pressure), 6 runs (97 to 102 atoms): 2,730 to 7,169 s each on 16 vCPUs (AMD EPYC, Intel Xeon).", "r²SCAN+rVV10 relaxation in VASP, 6 runs (97 to 102 atoms): 607 to 2,954 s each on 16 vCPUs (AMD EPYC, Intel Xeon).", "r²SCAN response to a field in VASP, 4 runs (97 to 102 atoms): 1,280 to 2,737 s each on 16 vCPUs (AMD EPYC, Intel Xeon).", "r²SCAN+rVV10 force constants in VASP, 4 runs (97 to 102 atoms): 1,296 to 1,827 s each on 16 vCPUs (AMD EPYC, Intel Xeon).", "r²SCAN+rVV10 elastic constants in VASP, 6 runs (97 to 102 atoms): 2,047 to 2,962 s each on 16 vCPUs (AMD EPYC, Intel Xeon).", "HSE06 levels in VASP, 4 runs (97 to 102 atoms): 336 to 925 s each on 16 vCPUs (AMD EPYC).", "r²SCAN optical spectrum in VASP, 4 runs (97 to 102 atoms): 1,294 to 2,057 s each on 16 vCPUs (AMD EPYC)."]}